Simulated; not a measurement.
{"formula": "CaVSb2O8", "space_group": "Cmmm", "property": "effective masses", "method": {"name": "r²SCAN+U without spin–orbit coupling or phonons, as the bare bands' conductivity masses, averaged over each edge's carriers at 300 K", "program": "The DFT code and BoltzTraP2 26.3.1"}, "notes": ["A carrier's mass is the harmonic mean over directions.", "The distance to the next band is the least at one k-point, among the states within 0.1 eV of the edge.", "The moments are held in their order, which a real crystal may have lost at 300 K. Another order, even of nearly the same energy, can halve or double a heavy mass.", "These masses can depend strongly on the U, and with the same U two codes differed by a quarter in one of our tests. Real carriers in such a crystal may hop as small polarons, which are left out.", "The remaining notes are on the crystal's structure and ground state.", "r²SCAN+U can choose the wrong magnetic order, or give one to a crystal that really has none.", "A U can give moments to a compound with one d electron that really has none, as it does the metal SrVO₃, and VO₂, whose ions really pair."], "caution": "Some of these results are doubtful; see the notes after them.", "structure": {"cell": {"a": 6.561, "b": 6.913, "c": 6.27}, "sites": [["Ca", "2a", 0, 0, 0], ["V", "2d", 0, 0, 0.5], ["Sb", "4l", 0, 0.5, 0.2551], ["O", "4i", 0, 0.3234, 0], ["O", "4j", 0, 0.3031, 0.5], ["O", "8o", 0.2036, 0, 0.2857]], "relaxed_in": "r²SCAN+U (U = 1 eV on V)", "starting_structure": "a calculated one from the Alexandria database"}, "values": {"electron_mass_mₑ": 0.62, "electron_masses_by_direction_mₑ": {"along a": 0.48, "along b": 0.69, "along c": 0.76}, "electron_density_of_states_mass_mₑ": 0.59, "effective_density_of_conduction_states_at_300_K_per_cm3": 1.1e+19, "distance_to_the_next_conduction_band_of_its_spin_eV": 0.58, "hole_mass_mₑ": 13, "hole_masses_by_direction_mₑ": {"along b": 10, "along c": 14, "along a": 19}, "hole_density_of_states_mass_mₑ": 13, "effective_density_of_valence_states_at_300_K_per_cm3": 1.2e+21, "distance_to_the_next_valence_band_of_its_spin_eV": 0.88}, "ground_state": {"method": "r²SCAN+U", "program": "dft", "energy_above_hull_meV_per_atom": 122, "magnetic_order": "antiferromagnetic"}, "notes_on_the_results": {"notes": ["The gap of these bands, 0.81 eV, is well under HSE06's, 2.52, but HSE06 can overstate the gaps of such compounds, so either may be the nearer.", "The magnetic cell is twice as large as the crystal's primitive cell. That folds the bands, so the next band can be the same one, brought from another wavevector."], "on_the_method": {"known_error": "We have no test on magnets or on bands as narrow as its holes', whose masses depend strongly on the functional and the U, and whose real carriers often hop as small polarons."}}, "run_times": {"this_property": ["r²SCAN+U single point with band energies, 7 runs (24 atoms, 128 k-points, spin-polarised): from 15 s (bands at 1 k-point) to 74 s (bands at 320 k-points) on 16 vCPUs (AMD EPYC), summing to 4.3 min.", "BoltzTraP2, band interpolation and Boltzmann transport (24 atoms, 4 bands, 253 irreducible k-points): 9 s on 4 vCPUs (Intel Xeon).", "Together these used 69 vCPU-minutes."]}}